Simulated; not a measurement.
{"formula": "Co4NiPt", "space_group": "Pmmm", "property": "Bader charges", "method": {"name": "r²SCAN, with Bader's analysis of the density", "program": "our DFT code", "known_error": "In our tests on over 100 crystals, our DFT code's and VASP's mean charges of an element differed by 0.01 e in the median, and by about 0.3 e at most, in perchlorates, where our DFT code's match a calculation with all the electrons."}, "notes": ["Sites are numbered by element in the order of the structure's list, and are given only where an element's atoms differ by 0.05 e or more.", "A Bader charge is not an oxidation state: in a salt it's usually smaller, and in an alloy it also counts how the atoms share the space.", "Our own script averages the atoms' charges, and gives any maximum of the density on a bond between two like atoms of a non-metal or metalloid to those atoms.", "Electrons between the atoms, as in an electride, count as an atom's unless the density has a maximum there.", "The values leave out spin–orbit coupling.", "The remaining notes are on the crystal's structure and ground state.", "r²SCAN puts the magnetic metals Cr, Fe and Co too low in energy beside many of their compounds, so one that has been made can seem unstable, most of all where that element is among its competing phases.", "r²SCAN can give a metal moments that are too large, or that the real one lacks, and can choose the wrong order."], "structure": {"cell": {"a": 2.576, "b": 3.504, "c": 7.73}, "sites": [["Co", "2q", 0, 0, 0.3124], ["Co", "2t", 0.5, 0.5, 0.1589], ["Ni", "1a", 0, 0, 0], ["Pt", "1h", 0.5, 0.5, 0.5]], "relaxed_in": "r²SCAN", "starting_structure": "a calculated one from the Alexandria database"}, "values": {"mean_charges_e": {"Co": 0.21, "Ni": -0.13, "Pt": -0.69}, "charges_of_unlike_sites_e": {"Co1": 0.28, "Co2": 0.14}, "mean_basin_volumes_Å3": {"Co": 10.5, "Ni": 11.1, "Pt": 16.6}}, "ground_state": {"method": "r²SCAN", "program": "our DFT code", "energy_above_hull_meV_per_atom": 84, "magnetic_order": "ferromagnetic"}, "run_times": {"this_property": ["Our DFT code, r²SCAN single point with Bader charges (6 atoms, 1,232 k-points, spin-polarised): 80 s on 4 vCPUs (AMD EPYC)."]}}